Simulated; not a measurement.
{"formula": "Sr3Mg2Ag4", "space_group": "C2/m", "property": "orbital make-up of the electronic states", "method": {"name": "r²SCAN, with Löwdin's projections of the states", "program": "our DFT code", "known_error": "In our tests on 61 crystals, our DFT code and VASP agreed within 0.05 eV on a centre and 1 point on a share nine times in ten, but another choice of orbitals often changes a share by 10 to 60% of itself, and typically moves a centre by 0.1 eV, or by 0.3 for an early metal's d and 0.7 for a metal's p."}, "notes": ["Our DFT code projects the states on free atoms' orbitals, made orthogonal by Löwdin's method, and our own script averages over energy, so counts and shares are approximate.", "A shell's centre is the mean energy of the middle 80% of its filled states, over all its element's atoms, and its marks are the means around their 10% and 90% points. Its count includes its share of the bonds, so a formally empty shell has one too.", "Energies are from the Fermi level, and states are counted down to −12 eV. A shell may have gaps between its marks, so its centre is a mean and needn't be a level. Weight in a distant band can pull a mark far out, and the centre too.", "Densities of states are of both spins, and are converged to about 5%, except beside narrow peaks and in dips. Those at the Fermi level are averaged over about 0.1 eV, so beside a steep edge they take in its tail.", "The empty d shell of Sr is projected on for the shares, and not for the counts.", "The d shell of Sr is wide enough to take in part of the neighbours' states, so its weight at the Fermi level can be too high."], "caution": "Some of these results are doubtful; see the notes after them.", "values": {"filled_shells": {"Ag 4d": {"electrons_per_atom": 9.9, "centre_eV": -5.09, "lower_mark_eV": -5.7, "upper_mark_eV": -4.5}}, "states_at_the_fermi_level_per_eV_per_atom": 0.54, "mean_states_per_eV_per_atom_in_ranges_from_the_fermi_level": {"−1.5 to 0 eV": 0.4, "−0.3 to 0 eV": 0.48, "0 to 0.3 eV": 0.58, "0 to 1.5 eV": 0.66}, "shares_at_the_fermi_level_percent": {"Sr 4d": 45, "Ag 4d": 2, "the rest": 53}, "states_at_the_fermi_level_per_eV_per_atom_of_its_element": {"Sr 4d": 0.72, "Ag 4d": 0.029}}, "structure": {"cell": {"a": 11.502, "b": 4.684, "c": 9.479, "beta": 99.05}, "sites": [["Sr", "2a", 0, 0, 0], ["Sr", "4i", 0.3756, 0, 0.6176], ["Mg", "4i", 0.3191, 0, 0.2176], ["Ag", "4i", 0.0857, 0, 0.6341], ["Ag", "4i", 0.2685, 0, 0.9174]], "relaxed_in": "r²SCAN", "starting_structure": "a calculated one from the Alexandria database"}, "ground_state": {"method": "r²SCAN", "program": "our DFT code", "energy_above_hull_meV_per_atom": 14, "magnetic_order": "none"}, "notes_on_the_results": {"notes": ["Within 1.5 eV of the Fermi level the density of states, per eV and atom and averaged over about 0.1 eV, is highest (0.82) at +1.00 eV. Within 1.5 eV of the Fermi level it is lowest (0.32) at −0.70 eV.", "The rest of the states lies in shells that aren't named, such as most elements' outer s, or in no orbital, as between the atoms. At the Fermi level it is so large that the named shells are a poor description. Most metals' empty p shells aren't projected on, so their neighbours' counts and shares take in part of that weight."]}, "run_times": {"this_property": ["Our DFT code, r²SCAN single point with density of states, 2 runs (9 atoms, 256 k-points, 1,575-point k-mesh for the density of states): 52 to 53 s each on 16 vCPUs (AMD EPYC).", "Of these, the runs added for the analysis of the shells (methods run: r²SCAN) used 14 vCPU-minutes.", "Of these, the runs added for the analysis of the Fermi level (methods run: r²SCAN) used 14 vCPU-minutes.", "A calculation may also rest on runs that weren't added for it."]}}